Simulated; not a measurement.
{"molecule": "MoBr4", "what": "How molybdenum tetrabromide ionises, takes up an electron and breaks into ions, in the gas", "formula": "Br4Mo", "about": "Each species is calculated as one molecule in vacuum, in its lowest form found. Molecules are chosen to fill series, and some have never been made.", "series": ["The ions of MBr4, in the gas", "The ions of MoX4, in the gas", "The ions of MoCl₄₋ₙBrₙ, in the gas", "The ions of MoBrₙ, in the gas", "Ions by the loss of Br from MBr4, in the gas", "Ions by the loss of X from MoX4, in the gas", "Ions by the loss of Br from MoCl₄₋ₙBrₙ, in the gas", "Ions by the loss of Br from MoBrₙ, in the gas"], "method": {"program": "PySCF 2.15.1, with density fitting. Our own code converges most of its orbitals, by direct minimisation, moves the atoms, and does some of its sums in a faster order.", "structures": "Relaxed in ωB97X-D3(BJ) and def2-TZVP (def2-SVP on C and H past 12 atoms), with core potentials beyond Kr, and with diffuse s and p functions for an anion. Differences of its forces gave the harmonic vibrations. Hirshfeld's charges and spins rest on spherical, spin-restricted Hartree–Fock atoms in their ground configurations, with fractional fillings.", "search": "A neutral's shapes, conformers and spins were searched with the learned potential OrbMol-v2, and then with DFT. Each ion was relaxed in its likely spins, first in def2-SVP, from the neutral's structure, from forms that the potential proposed and, with up to 8 atoms, from stretched and bent ones. It's the lowest form that any start reached, even if its bonds changed. Other isomers weren't searched for, and may lie lower.", "energies": "Differences of single points on those structures, with all electrons and scalar relativity (X2C), in x2c-TZVPPall with diffuse s, p and d functions (on H, x2c-TZVPall with a diffuse s). Each electronic state is the lowest found in ωB97X-D3(BJ), and the other methods start from it. Open shells are unrestricted, and so is a singlet where that was found to lower it. The main method is ωB97M-V, whose VV10 term is added after convergence, and B2GP-PLYP is a double hybrid. Each species has the spin that is lowest in ωB97M-V, unless all three other functionals put another lower. PBE0, and r²SCAN more so, tend to spread a hole or an extra electron too widely, which makes such ions too stable. An anion counts only if it holds its electron, in ωB97M-V and at its own structure, since the energy of one that doesn't depends on the basis.", "CCSD(T)": "On BHandHLYP's determinant of the same state, in x2c-QZVPPall with diffuse s to f functions (on H, x2c-TZVPPall with diffuse s and p). The empty orbitals are cut to the natural ones with fillings over about 10⁻⁴, and MP2 adds the rest. The valence is correlated, with the outer core of groups 1 to 12 and the filled d shell of groups 13 and 14. It isn't extrapolated to a complete basis.", "shared_terms": "Every method's value includes the same spin–orbit shift, from two-component X2C with Boettger's screening, in a split-valence basis, with 30% exact and 70% non-collinear Slater exchange, whose spin part is scaled where a transition metal's spin would otherwise change. In tests that scaling itself lowered a state by up to 0.14 eV (2% of an ionisation energy), and which states had it isn't recorded. The shift can also miss much of a degenerate level's lowering, which matters most in small radicals of heavy metals. Adiabatic values and thresholds are for 0 K, with the same unscaled zero-point energies. Vertical ones have none. An affinity is positive where the anion lies below the neutral.", "neutrals_whose_search_was_refined_in_PBE0-D3(BJ)_in_dft": ["MoBr4", "MoBr3"]}, "checks_against_measurements": ["On 24 measured vertical ionisation energies of transition metals' compounds (d⁰ and d¹⁰ halides and oxides, metallocenes and two carbonyls), ωB97M-V is off by a mean of 0.22 eV (2.3%), which passes the limit of 5% that was set beforehand, as do its trends. It had no case like this one, so this counts as unchecked.", "On 23 measured adiabatic ionisation energies of transition metals' compounds (small oxides, carbonyls, Cp compounds and three monofluorides), ωB97M-V is off by a mean of 0.22 eV (2.9%), which passes the limit of 5% that was set beforehand, as do its trends. It had no case like this one, so this counts as unchecked.", "On 36 measured adiabatic electron affinities of transition metals' compounds (mostly oxides and carbonyls, with only two halides), ωB97M-V is off by a mean of 0.20 eV (9.8%), which passes the limit of 12% that was set beforehand, as do its trends. It had no case like this one, so this counts as unchecked.", "On 14 measured vertical detachment energies (two thirds of them of metal halides' closed-shell anions), ωB97M-V is off by a mean of 0.13 eV (2.7%), but that is too few to judge. It gave no value for 1 more. Its mean signed error is -2.0%, and its largest is 0.22 eV. Its differences between related molecules are 17% off, and 5 of the 5 that are clearly not zero have the right sign. The other methods' mean errors are PBE0-D3(BJ) 11.1% on 14, r²SCAN-D4 15.0% on 14, B2GP-PLYP-D3(BJ) 5.4% on 14, CCSD(T) 1.2% on 14.", "On 16 measured thresholds of dissociative ionisation (of halomethanes, three hydrides and three carbonyls), ωB97M-V is off by a mean of 0.25 eV (2.1%), which passes the limit of 3% that was set beforehand, as do its trends. It had no case like this one, so this counts as unchecked.", "Vertical affinities and the other thresholds have no check of their own."], "check_of_the_search": "120 of these molecules, of up to 25 atoms, were drawn at random and calculated again from other starts, with twice the search. Of 63 main-group ones, 59 kept their ionisation energies and adiabatic affinity within 0.05 eV (about 0.5% of an ionisation energy), and in 1 a value changed by over 0.2 eV or only one search found the ion. Of 57 with a transition metal, 54 kept their ionisation energies and adiabatic affinity within 0.05 eV (about 0.5% of an ionisation energy), and in none a value changed by over 0.2 eV or only one search found the ion.", "check_in_a_second_code": "Psi4 1.11 repeated ωB97M-V's single points for 56 small molecules drawn at random, from its own first guess and with no search for the electronic state. Of 99 adiabatic ionisation energies and affinities, 88 agree within 0.02 eV (about 0.2% of an ionisation energy, or 1% of an affinity), and 9 differ by over 0.1 eV. In 8 of those Psi4's total energies are the higher, as they would be if it stopped in a higher state. The median difference is 0.3 meV. ", "doubts": ["Some of these results are doubtful; see the notes after them."], "ionisation": {"vertical_ionisation_energy": {"eV": {"ωB97M-V": 8.76, "PBE0-D3(BJ)": 8.5, "r²SCAN-D4": 8.25, "B2GP-PLYP-D3(BJ)": 8.12, "CCSD(T)": 8.39}, "agreement": "They agree on its sign, and span 0.64 eV (7% of ωB97M-V's).", "of_which_eV": {"spin–orbit": -0.02}}, "adiabatic_ionisation_energy": {"eV": {"ωB97M-V": 8.63, "PBE0-D3(BJ)": 8.41, "r²SCAN-D4": 8.23, "B2GP-PLYP-D3(BJ)": 8.1, "CCSD(T)": 8.39}, "agreement": "They agree on its sign, and span 0.53 eV (6% of ωB97M-V's).", "of_which_eV": {"zero-point": 0.01, "spin–orbit": -0.01}}, "the_ion's_relaxation_from_the_neutral's_structure_in_ωB97M-V_eV": -0.14, "the_orbital_that_is_emptied_in_ωB97M-V": {"percent_on": {"Mo 4d": 58, "Br 4p": 40}, "rms_radius_Å": 1.9, "without_that_electron_it_is_a": "doublet"}}, "attachment": {"vertical_electron_affinity": {"eV": {"ωB97M-V": 2.35, "PBE0-D3(BJ)": 2.14, "r²SCAN-D4": 1.93, "B2GP-PLYP-D3(BJ)": 2.0, "CCSD(T)": 2.19}, "agreement": "They agree on its sign, and span 0.42 eV (18% of ωB97M-V's).", "of_which_eV": {"spin–orbit": 0.01}}, "adiabatic_electron_affinity": {"eV": {"ωB97M-V": 3.06, "PBE0-D3(BJ)": 2.8, "r²SCAN-D4": 2.62, "B2GP-PLYP-D3(BJ)": 2.67, "CCSD(T)": 2.91}, "agreement": "They agree on its sign, and span 0.44 eV (14% of ωB97M-V's).", "of_which_eV": {"zero-point": 0.02, "spin–orbit": -0.01}}, "anion's_vertical_detachment_energy": {"eV": {"ωB97M-V": 3.64, "PBE0-D3(BJ)": 3.37, "r²SCAN-D4": 3.12, "B2GP-PLYP-D3(BJ)": 3.22, "CCSD(T)": 3.4}, "agreement": "They agree on its sign, and span 0.52 eV (14% of ωB97M-V's).", "of_which_eV": {"spin–orbit": -0.02}}, "the_ion's_relaxation_from_the_neutral's_structure_in_ωB97M-V_eV": -0.71, "the_extra_electron's_orbital_in_the_relaxed_anion_in_ωB97M-V": {"percent_on": {"Mo 4d": 62, "Br 4p": 34}, "rms_radius_Å": 1.9, "without_that_electron_it_is_a": "triplet"}}, "breaking": {"a_threshold_is": "The least energy that an electron has to bring, for two parts at rest in their lowest forms. An ion can appear later than that, since no barrier or rate of breaking is calculated, and attachment happens only at the molecule's resonances, which aren't calculated either. A negative threshold means that the step gives out energy. To break a bond into neutrals or an ion pair, an electron usually has to excite the molecule first, which can take several eV more than the energy given. Only the breaks that are listed were calculated, and another, such as one within a ligand or the loss of H2 or HX, may need less.", "breaks": [{"parts": [{"species": "MoBr3", "name": "molybdenum tribromide", "spins": {"MoBr3": "quartet", "MoBr3⁺": "triplet", "MoBr3⁻": "quintet"}, "in_ωB97M-V_eV": {"adiabatic ionisation energy": 8.84, "adiabatic electron affinity": 2.79}}, {"species": "Br", "name": "bromine atom", "spins": {"Br": "doublet", "Br⁺": "triplet", "Br⁻": "singlet"}, "in_ωB97M-V_eV": {"adiabatic ionisation energy": 11.71, "adiabatic electron affinity": 3.23}}], "thresholds": [{"bond dissociation energy at 0 K": "MoBr4 → MoBr3 + Br", "eV": {"ωB97M-V": 2.65, "PBE0-D3(BJ)": 2.89, "r²SCAN-D4": 3.12, "B2GP-PLYP-D3(BJ)": 3.06, "CCSD(T)": 2.81}, "agreement": "They agree on its sign, and span 0.47 eV (18% of ωB97M-V's).", "of_which_eV": {"zero-point": -0.03, "spin–orbit": -0.15}}, {"dissociative ionisation": "e⁻ + MoBr4 → MoBr3⁺ + Br + 2 e⁻", "eV": {"ωB97M-V": 11.48, "PBE0-D3(BJ)": 11.53, "r²SCAN-D4": 11.56, "B2GP-PLYP-D3(BJ)": 11.51, "CCSD(T)": 11.45}, "agreement": "They agree on its sign, and span 0.11 eV (1% of ωB97M-V's).", "of_which_eV": {"zero-point": -0.03, "spin–orbit": -0.17}, "dissociation_energy_of_MoBr4⁺_into_these_in_ωB97M-V_eV": 2.85}, {"dissociative ionisation": "e⁻ + MoBr4 → MoBr3 + Br⁺ + 2 e⁻", "eV": {"ωB97M-V": 14.36, "PBE0-D3(BJ)": 14.64, "r²SCAN-D4": 14.94, "B2GP-PLYP-D3(BJ)": 14.73, "CCSD(T)": 14.48}, "agreement": "They agree on its sign, and span 0.58 eV (4% of ωB97M-V's).", "of_which_eV": {"zero-point": -0.03, "spin–orbit": -0.2}, "dissociation_energy_of_MoBr4⁺_into_these_in_ωB97M-V_eV": 5.72}, {"dissociative attachment": "e⁻ + MoBr4 → MoBr3⁻ + Br", "eV": {"ωB97M-V": -0.14, "PBE0-D3(BJ)": 0.26, "r²SCAN-D4": 0.59, "B2GP-PLYP-D3(BJ)": 0.48, "CCSD(T)": 0.07}, "agreement": "They disagree on its sign, and span 0.73 eV (521% of ωB97M-V's).", "of_which_eV": {"zero-point": -0.05, "spin–orbit": -0.14}, "dissociation_energy_of_MoBr4⁻_into_these_in_ωB97M-V_eV": 2.92}, {"dissociative attachment": "e⁻ + MoBr4 → MoBr3 + Br⁻", "eV": {"ωB97M-V": -0.58, "PBE0-D3(BJ)": -0.37, "r²SCAN-D4": -0.2, "B2GP-PLYP-D3(BJ)": -0.17, "CCSD(T)": -0.45}, "agreement": "They agree on its sign, and span 0.41 eV (71% of ωB97M-V's).", "of_which_eV": {"zero-point": -0.03, "spin–orbit": 0.01}, "dissociation_energy_of_MoBr4⁻_into_these_in_ωB97M-V_eV": 2.47}, {"ion pair": "e⁻ + MoBr4 → MoBr3⁺ + Br⁻ + e⁻", "eV": {"ωB97M-V": 8.25, "PBE0-D3(BJ)": 8.27, "r²SCAN-D4": 8.23, "B2GP-PLYP-D3(BJ)": 8.28, "CCSD(T)": 8.19}, "agreement": "They agree on its sign, and span 0.09 eV (1% of ωB97M-V's).", "of_which_eV": {"zero-point": -0.03, "spin–orbit": -0.01}}]}], "notes": ["In ωB97M-V the lowest dissociative ionisation here is e⁻ + MoBr4 → MoBr3⁺ + Br + 2 e⁻, at 11.48 eV. It's the lowest in the other methods too.", "In ωB97M-V the lowest dissociative attachment here is e⁻ + MoBr4 → MoBr3 + Br⁻, at -0.58 eV. It's the lowest in the other methods too."]}, "structures": [{"species": "MoBr4", "spin": "triplet", "⟨S²⟩_in_ωB97M-V": 2.01, "spins_relaxed": ["singlet", "triplet"], "electronic_energies_of_other_low_spins_over_this_one_eV": {"singlet": {"ωB97M-V": 0.32, "PBE0-D3(BJ)": 0.35, "r²SCAN-D4": 0.4, "B2GP-PLYP-D3(BJ)": 0.34, "note": "This is a mixture of spins (⟨S²⟩ is 1.00 in ωB97M-V), so the pure singlet's gap may differ much. It's probably about twice as large."}}, "in_ωB97X-D3(BJ)": {"parts": [{"part": "Mo", "count": 1, "Hirshfeld_charge_e": 0.49, "Hirshfeld_spin": 1.55}, {"part": "Br", "count": 4, "distances_Å": {"Mo–Br": 2.359}, "Hirshfeld_charge_e": -0.12, "Hirshfeld_spin": 0.11}], "angles_degrees": {"Br–Mo–Br": [109, 110]}, "zero_point_energy_eV": 0.099, "harmonic_wavenumbers_cm⁻¹": "61 62 66 67 67 255 340 340 341", "atoms_Å": "Mo 0.000 0.000 0.000; Br -0.160 1.923 -1.356; Br -1.248 0.324 1.974; Br 2.259 -0.386 0.556; Br -0.850 -1.863 -1.170"}}, {"species": "MoBr4⁺", "spin": "doublet", "⟨S²⟩_in_ωB97M-V": 0.76, "spins_relaxed": ["doublet", "quartet"], "starts_relaxed": {"by the learned potential": 24, "by DFT": 9}, "in_ωB97X-D3(BJ)": {"parts": [{"part": "Mo", "count": 1, "Hirshfeld_charge_e": 0.61, "Hirshfeld_spin": 0.75}, {"part": "Br", "count": 4, "distances_Å": {"Mo–Br": 2.293}, "Hirshfeld_charge_e": 0.1, "Hirshfeld_spin": 0.06}], "angles_degrees": {"Br–Mo–Br": [107, 110, 111]}, "zero_point_energy_eV": 0.112, "harmonic_wavenumbers_cm⁻¹": "31 75 75 85 100 287 377 378 402", "atoms_Å": "Mo 0.000 0.000 0.000; Br -0.050 2.105 -0.909; Br -0.762 0.034 2.162; Br 2.149 -0.798 0.050; Br -1.333 -1.340 -1.299"}}, {"species": "MoBr4⁻", "spin": "quartet", "⟨S²⟩_in_ωB97M-V": 3.77, "spins_relaxed": ["doublet", "quartet"], "electronic_energies_of_other_low_spins_over_this_one_eV": {"doublet": {"ωB97M-V": 0.42, "PBE0-D3(BJ)": 0.47, "r²SCAN-D4": 0.5, "B2GP-PLYP-D3(BJ)": 0.47, "note": "This is a mixture of spins (⟨S²⟩ is 1.41 in ωB97M-V), so the pure doublet's gap may differ much."}}, "starts_relaxed": {"by the learned potential": 40, "by DFT": 16}, "in_ωB97X-D3(BJ)": {"parts": [{"part": "Mo", "count": 1, "Hirshfeld_charge_e": 0.36, "Hirshfeld_spin": 2.48}, {"part": "Br", "count": 2, "distances_Å": {"Mo–Br": 2.498}, "Hirshfeld_charge_e": -0.37, "Hirshfeld_spin": 0.14}, {"part": "Br", "count": 2, "distances_Å": {"Mo–Br": 2.437}, "Hirshfeld_charge_e": -0.31, "Hirshfeld_spin": 0.12}], "angles_degrees": {"Br–Mo–Br": [99, 102, 111, 141]}, "zero_point_energy_eV": 0.081, "harmonic_wavenumbers_cm⁻¹": "21 42 59 69 75 204 268 272 300", "atoms_Å": "Mo 0.000 0.000 0.000; Br 0.078 2.343 -0.864; Br -1.297 0.365 2.030; Br 2.336 -0.433 0.541; Br -0.703 -2.305 -0.660"}}], "notes_on_the_results": {"doubts": ["ωB97M-V is 0.37 eV from CCSD(T) for the vertical ionisation energy, so the main value is unsure.", "CCSD(T) is unsure, since its triples move it by 0.67 eV for e⁻ + MoBr4 → MoBr3⁻ + Br."]}, "run_times": ["ωB97X-D3(BJ) relaxations of a neutral species, with its vibrations, and its single points in four functionals and with spin–orbit coupling, and its ions at that structure, its Hartree–Fock orbitals and its dipole in small fields, in PySCF, 2 runs (4 to 5 atoms): 676 to 1,843 s each on 8 vCPUs (AMD EPYC, Intel Xeon).", "CCSD(T) in a quadruple-zeta basis, in PySCF, 12 runs (4 to 5 atoms): 706 to 4,294 s each on 16 vCPUs (AMD EPYC, Intel Xeon).", "search over the ions' shapes, conformers and spins, with the learned potential OrbMol-v2, 2 runs (4 to 5 atoms): 23 to 26 s each on 4 vCPUs (AMD EPYC, Intel Xeon).", "ωB97X-D3(BJ) relaxations of a cation, with its vibrations, and its single points in four functionals and with spin–orbit coupling, in PySCF, 2 runs (4 to 5 atoms): 1,790 to 1,877 s each on 8 vCPUs (AMD EPYC).", "ωB97X-D3(BJ) relaxations of an anion, with its vibrations, and its single points in four functionals and with spin–orbit coupling, in PySCF, 2 runs (4 to 5 atoms): 1,508 to 3,256 s each on 8 vCPUs (AMD EPYC, Intel Xeon).", "ωB97X-D3(BJ) relaxations of a neutral species, with its vibrations, and its single points in four functionals and with spin–orbit coupling, and its ions at that structure, its Hartree–Fock orbitals and its dipole in small fields, in PySCF (1 atoms): 18 s on 4 vCPUs (AMD EPYC).", "CCSD(T) in a quadruple-zeta basis, in PySCF, 3 runs (1 atoms): 13 to 16 s each on 4 vCPUs (AMD EPYC).", "ωB97X-D3(BJ) relaxations of a cation, with its vibrations, and its single points in four functionals and with spin–orbit coupling, in PySCF (1 atoms): 17 s on 4 vCPUs (AMD EPYC).", "ωB97X-D3(BJ) relaxations of an anion, with its vibrations, and its single points in four functionals and with spin–orbit coupling, in PySCF (1 atoms): 22 s on 4 vCPUs (AMD EPYC)."]}